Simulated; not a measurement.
{"formula": "Sr2Ir2CuSi3", "space_group": "Amm2", "property": "plasma frequency and Fermi velocity", "method": {"name": "r²SCAN", "program": "The DFT code and BoltzTraP2 26.3.1", "known_error": "In our tests on 28 metals, its plasma frequencies missed the measured ones by 13% in the median and were mostly too high, most of all in the magnets Fe and FeSn, at 1.7 and 2.6 times the measured."}, "notes": ["BoltzTraP2 interpolated the bands from 238 irreducible k-points. The sums over the Fermi surface are at 300 K, without spin–orbit coupling. The plasma frequency is Drude's, unscreened. All electrons are taken to have one mean free path λ, which isn't calculated. Correlations that make electrons heavier are left out."], "structure": {"cell": {"a": 4.158, "b": 4.248, "c": 17.134}, "sites": [["Sr", "2a", 0, 0, 0], ["Sr", "2b", 0.5, 0, 0.2019], ["Ir", "2a", 0, 0, 0.3508], ["Ir", "2b", 0.5, 0, 0.8514], ["Cu", "2a", 0, 0, 0.6355], ["Si", "2a", 0, 0, 0.7802], ["Si", "2b", 0.5, 0, 0.4222], ["Si", "2b", 0.5, 0, 0.567]], "relaxed_in": "r²SCAN", "starting_structure": "a calculated one, made by putting other elements into a structure from the Materials Project or the Crystallography Open Database and relaxing it with the learned potential PET-OMat"}, "values": {"plasma_frequency_eV": 2.9, "rms_fermi_velocity_1e5_m_per_s": 3.81, "resistivity_times_mean_free_path_1e-16_ohm_m2": 24.6, "lowest_plasma_frequency_eV": 2.78, "highest_plasma_frequency_eV": 3.06, "resistivity_times_mean_free_path_along_best_axis_1e-16_ohm_m2": 22.4, "resistivity_times_mean_free_path_along_worst_axis_1e-16_ohm_m2": 26.3}, "ground_state": {"method": "r²SCAN", "program": "dft", "energy_above_hull_meV_per_atom": 38, "magnetic_order": "none"}, "notes_on_the_results": {"notes": ["The plasma frequency is 3.06 eV along a, 2.86 along b and 2.78 along c, with a root mean square of 2.90. On their own k-mesh, these sums have 0.42 states per eV and atom at the Fermi level.", "The resistivity times λ is 22.4 × 10⁻¹⁶ Ω m² along a, 25.4 along b and 26.3 along c, with a harmonic mean of 24.6."]}, "run_times": {"this_property": ["r²SCAN single point with band energies (8 atoms, 270 k-points, bands at 102 k-points): 34 s on 4 vCPUs (AMD EPYC).", "r²SCAN single point with band energies, 2 runs (8 atoms, 270 k-points): 10 s (bands at 238 k-points) and 17 s (bands at 320 k-points) on 16 vCPUs (AMD EPYC).", "BoltzTraP2, band interpolation and Boltzmann transport, 2 runs (8 atoms, 6 bands): 4 s (102 irreducible k-points) and 4 s (238 irreducible k-points) on 4 vCPUs (AMD EPYC).", "Together these used 10 vCPU-minutes."]}}